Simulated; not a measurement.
{"formula": "PdP2", "space_group": "C2/c", "property": "point defect", "of": {"defect": "P vacancy"}, "method": {"name": "r²SCAN supercell at one k-point, searched from several starting structures in PBEsol, corrected for its size, and set against HSE06's band edges", "program": "VASP 6.6.1, with our DFT code for the band edges and the permittivity, and pydefect 0.10.1 for the correction", "known_error": "This sort of defect wasn't checked systematically, but donors' levels deeper than 0.1 eV were 0.4 eV from measured ones on average, and anion vacancies' 0.6 eV; formation energies were 0.5 eV off for Schottky and Frenkel pairs, nearly all in halides, and a like calculation of neutral oxygen vacancies was 0.8 eV off."}, "notes": ["Charges from +3 to −3 were calculated, in a supercell of 54 atoms whose images lie 10.0 Å apart. There, at one mean-value k-point, away from Γ, VASP relaxed 19 defect structures with PBEsol, and then, with r²SCAN, the best at each charge that the defect held. A relaxation stops, often at its first step in the second functional, once it is predicted to gain under 4 meV more in the first or 8 meV in the second, and that gain is counted. One that runs out of steps may have up to 50 meV left. The size correction (after Kumagai and Oba) uses a static permittivity of 18 to 21 by axis.", "This method has missed carriers that trap themselves on low-spin Co in its oxides, so it may miss one on Pd here, and a level near a band edge may in truth be deeper."], "caution": "Some of these results are doubtful; see the notes after them.", "structure": {"cell": {"a": 6.894, "b": 5.864, "c": 5.887, "beta": 121.67}, "sites": [["Pd", "4c", 0.25, 0.25, 0], ["P", "8f", 0.1862, 0.1241, 0.334]], "relaxed_in": "r²SCAN", "starting_structure": "a calculated one from the Materials Project"}, "values": {"host_band_gap_eV": 1.0, "stable_charges": [0, -1], "further_charges_may_be_stable": true, "transition_levels": [{"charges": "0/-1", "above_valence_band_eV": 0.33, "below_conduction_band_eV": 0.67, "kind": "probably a shallow acceptor"}], "formation_energy_with_fermi_level_at_valence_band_top_eV": {"0": 3.27, "-1": 3.6, "-2": 4.73, "-3": 6.09}, "formation_energy_with_fermi_level_in_mid_gap_eV": 3.1, "growth_for_these_energies": {"favours_the_defect": "most", "chemical_potentials_from_elements_at_0_K_eV": {"P": -0.49}, "in_equilibrium_with": ["solid Pd₇P₃ from the Materials Project"]}, "opposite_growth": {"chemical_potentials_from_elements_at_0_K_eV": {"P": 0.0}, "in_equilibrium_with": ["elemental P"], "adds_to_formation_energy_eV": 0.49}, "unpaired_electrons": {"0": 1, "-1": 0}}, "ground_state": {"method": "r²SCAN", "program": "our DFT code", "energy_above_hull_meV_per_atom": 0, "magnetic_order": "none"}, "notes_on_the_results": {"notes": ["Aligned by the mean electrostatic potential, HSE06's valence-band top lies 0.43 eV below r²SCAN's, and its conduction-band bottom 0.01 eV above r²SCAN's, whose gap is 0.56 eV with the supercell's settings. Unless it is said below, a deep level stays put while those edges move, so its depth changes by that edge's shift.", "At a charge of 0 the hole has a wide orbital made of the band's own states, so that hole's energy is counted from the valence-band top, and moves with it from r²SCAN to HSE06.", "At a charge of 0, with one unpaired electron and 35% of the atoms' spin on one P, its 2 nearest P (at first 2.22 Å away) move by up to 0.2 Å inwards, and its 2 nearest Pd (at first 2.35 Å away) move by under 0.05 Å on average. At a charge of −1, its 2 nearest P (at first 2.22 Å away) move about 0.15 Å inwards, and its 2 nearest Pd (at first 2.35 Å away) move by under 0.05 Å on average.", "The following capture's numbers are only for information, and aren't settled, since a carrier has a wide orbital, which so small a cell confines. At a charge of 0 the defect can capture an electron from the conduction-band bottom, which frees 0.67 eV. The atoms then move, by 1.0 amu^½ Å in mass-weighted distance, and give 0.07 eV to phonons, so the emission peaks at 0.60 eV. They relax too little within the cell for the phonons' energy to be told from noise, but by a classical estimate the band is 0.14 eV wide at half its height at 300 K. As it came, that energy is 30 meV, for a Huang–Rhys factor of 2.3, which is only for information. The two states' parabolas cross 1.3 eV up, which is the classical barrier to capture without light. Any error in HSE06's gap passes into these energies.", "The charge +1 would be stable if its energy weren't taken to move with the valence-band top from r²SCAN to HSE06. In our runs HSE06 gave about two thirds of such defects a positive charge, so any level near that band may be wrong, and +1 may be stable.", "With the Fermi level at the valence-band top, the formation energy is 3.35 eV at a charge of +1. By these runs that charge is never stable, and in a larger cell the defect may not keep it.", "The level (0/−1) is probably shallow, since nearly all of its depth is the correction for the cell's size. At a charge of −2 and −3, where it isn't stable, the last carriers may be the band's own, which only so small a cell holds near the defect.", "The remaining notes are on the crystal's structure and ground state.", "At its size, the gap in r²SCAN is typically 20 to 40% too narrow, by our tests, and can be under half the real one."]}, "run_times": {"this_property": ["Our DFT code, r²SCAN single point (6 atoms, 100 k-points): 6 s on 4 vCPUs (AMD EPYC).", "Our DFT code, HSE06 single point with band energies (6 atoms, 150 k-points, bands at 10 k-points): 81 s on 16 vCPUs (AMD EPYC).", "Our DFT code, r²SCAN single point with band energies (6 atoms, 175 k-points, bands at 4 k-points): 6 s on 4 vCPUs (AMD EPYC).", "Our DFT code, r²SCAN DFPT Γ-point phonons, permittivity and Born charges with their ground state (6 atoms, 216 k-points, 405-point k-mesh for the density and further k-points of its own for the field's response): 43 s on 16 vCPUs (AMD EPYC).", "pydefect, finite-size charge corrections, 23 runs: 2 to 3 s each on 4 vCPUs, summing to 48 s.", "Its runs, timed or not, include those on the perfect crystal, and any on an element, but not those behind its hull of competing phases."]}}